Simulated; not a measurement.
{"formula": "Ga7AlSb8", "space_group": "F-43m", "property": "point defect", "of": {"defect": "C on Sb's site", "site": ["Sb", "16e", 0.3746, 0.3746, 0.3746]}, "method": {"name": "HSE06 supercell at one k-point, with the atoms relaxed from where r²SCAN+rVV10 left them after a search in PBEsol, and corrected for its size, with r²SCAN+rVV10's changes of energy in a larger supercell of 128 atoms", "program": "VASP 6.6.1, with our DFT code for the band gap and the permittivities, and pydefect 0.10.1 for the correction", "known_error": "Only two deep acceptors' levels were checked, which were 0.06 and 0.13 eV deeper than measured; those tests had no larger supercell and no relaxation in the hybrid."}, "notes": ["Only the nearest neighbours are listed, so longer bonds may be left out. An element's sites are numbered in the order in which the structure lists them.", "A shallow level's depth isn't the hybrid's own, since the model takes its mass and permittivity from the study in r²SCAN.", "The remaining notes are on the crystal's structure and ground state.", "Without spin–orbit coupling, a narrow gap in r²SCAN+rVV10 of a compound of Sb, Te, Hg or Tl can be too wide as well as too narrow.", "With spin–orbit coupling a gap in r²SCAN+rVV10 is usually too narrow, so it needn't be nearer the real one than the gap without."], "caution": "Some of these results are doubtful; see the notes after them.", "structure": {"cell": {"a": 12.222}, "sites": [["Ga", "4a", 0, 0, 0], ["Ga", "24g", 0.0002, 0.25, 0.25], ["Al", "4b", 0.5, 0.5, 0.5], ["Sb", "16e", 0.3746, 0.3746, 0.3746], ["Sb", "16e", 0.875, 0.875, 0.875]], "relaxed_in": "r²SCAN+rVV10", "starting_structure": "an ordered model of a disordered alloy, made by putting other elements into a structure from the Materials Project or the Crystallography Open Database and relaxing it with the learned potential PET-OMat"}, "values": {"host_band_gap_eV": 0.93, "stable_charges": [0, -1], "transition_levels": [{"charges": "0/-1", "above_valence_band_eV": 0.02, "below_conduction_band_eV": 0.91, "kind": "shallow acceptor"}]}, "ground_state": {"method": "r²SCAN+rVV10", "program": "our DFT code", "energy_above_hull_meV_per_atom": 1, "magnetic_order": "none"}, "notes_on_the_results": {"notes": ["Charges from +1 to −1 were calculated, in a supercell of 64 atoms whose images lie 12.2 Å apart. There, at one mean-value k-point, away from Γ, VASP relaxed 26 defect structures with PBEsol, and then, with r²SCAN+rVV10, the best at each charge that the defect held. A relaxation stops, often at its first step in the second functional, once it is predicted to gain under 4 meV more in the first or 8 meV in the second, and that gain is counted. One that runs out of steps may have up to 50 meV left. The size correction (after Kumagai and Oba) uses a static permittivity of 15.6. Each of two sites of Sb had its own search through the charges. The numbers here are for the site Sb1, on which the defect costs least in r²SCAN+rVV10, to within 0.05 eV, at a charge of −1.", "VASP then relaxed the perfect cell and three of the defect's structures in HSE06, on the same lattice but without dispersion forces. The perfect cell's atoms hardly moved. The valence-band top is the perfect cell's highest level, moved by r²SCAN's step from its k-point to the true top, and the gap of 0.9 eV is HSE06's by our DFT code. These values leave out spin–orbit coupling, which narrows the ground state's gap by 0.21 eV.", "With r²SCAN+rVV10, VASP also relaxed the states that are stable or nearly so in a larger supercell, of 128 atoms whose images lie 17.3 Å apart, and corrected them likewise. That changed their energies by −0.05 eV at −1. HSE06 wasn't run in that cell, and its energies at those charges are given the same changes.", "As the Fermi level rises through the gap, the defect's charge goes from 0 to −1. (0/−1) is shallow: no deeper state of its hole was found, and a hydrogen-like model with a calculated band mass of 0.34 free-electron masses binds it by roughly 0.019 eV. No positive state was found to be stable in the gap.", "Counting from the valence-band top, the study from r²SCAN+rVV10's energies, in the same gap, has (0/−1) shallow, about 0.019 eV from the valence-band top by a hydrogen-like model.", "At a charge of −1, it has 1 Al at 2.03 Å and 3 Ga at 2.08 Å, where Sb had 3 Ga at 2.64 Å and 1 Al at 2.65 Å.", "In HSE06 some of the charge is in a band at a charge of 0, so that state is left out.", "The defect's own relaxation in HSE06 gained 0.04 eV at +1 and 0.01 eV at −1.", "The levels on the other site are only for information, and are from r²SCAN+rVV10's energies in the first supercell, counted from HSE06's valence-band top. On Sb2 it costs 0.35 eV more in mid-gap, and has (0/−1) shallow, about 0.019 eV from the valence-band top by a hydrogen-like model.", "These further numbers aren't settled. A state at a charge of 0 isn't counted, since some of the charge is in a band. If it is counted, then by HSE06's own states, at +1, 0 and −1, (0/−1) lies 0.04 eV inside the valence band. The energy of so spread a hole depends on the cell. At its one k-point, the perfect crystal's highest filled level lies 0.22 eV below the valence-band top, and the hole gains up to 0.07 eV by exchange with itself."]}, "run_times": {"this_property": ["Our DFT code, r²SCAN single point, 2 runs (16 atoms): 11 s (3×3×3 k-mesh) and 19 s (5×5×5 k-mesh) on 4 vCPUs (AMD EPYC).", "Our DFT code, r²SCAN single point with band energies (16 atoms, 4×4×4 k-mesh, bands at 32 k-points): 13 s on 16 vCPUs (AMD EPYC).", "Our DFT code, r²SCAN single point with band energies, 3 runs (16 atoms, 4×4×4 k-mesh): from 15 s (bands at 4 k-points) to 25 s (bands at 11 k-points) on 4 vCPUs (AMD EPYC), summing to 61 s.", "Our DFT code, HSE06 single point with band energies (16 atoms, 4×4×4 k-mesh, bands at 1 k-point): 1.8 min on 16 vCPUs (AMD EPYC).", "Our DFT code, r²SCAN DFPT Γ-point phonons, permittivity and Born charges with their ground state (16 atoms, 5×5×5 k-mesh, further k-points of its own for the field's response): 2.7 min on 16 vCPUs (AMD EPYC).", "pydefect, finite-size charge corrections, 27 runs: 2 to 4 s each on 4 vCPUs, summing to 75 s.", "Its runs, timed or not, include those on the perfect crystal, and the semilocal search for the defect's structures."]}}